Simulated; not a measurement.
{"formula": "SnNb2O6", "space_group": "C2/c", "property": "relaxed structure and ground state", "method": {"name": "rev-vdW-DF2", "program": "VASP 6.6.1", "in_general": "The crystal is relaxed with density functional theory in VASP, a plane-wave PAW code, using rev-vdW-DF2, a nonlocal van der Waals functional, with spin. DFT starts from a learned potential's guess (PET-MAD or PET-OMat) where that lies near the starting structure, and from the starting structure too where the guess goes far. A few collinear magnetic orders are tried wherever a moment survives, and the relaxation keeps the starting symmetry unless such an order lowers it. All this is at 0 K, for perfectly ordered crystals, without zero-point energy, spin–orbit coupling or a Hubbard U. VASP gives the energies, forces and stresses, and our own optimiser moves the atoms and the cell, with the stress corrected for the finite cutoff."}, "structure": {"cell": {"a": 17.196, "b": 4.902, "c": 5.595, "beta": 91.23}, "sites": [["Sn", "4e", 0, 0.2342, 0.25], ["Nb", "8f", 0.1699, 0.2404, 0.6741], ["O", "8f", 0.0729, 0.0809, 0.5932], ["O", "8f", 0.1427, 0.4603, 0.9281], ["O", "8f", 0.2193, 0.0613, 0.3512]], "relaxed_in": "rev-vdW-DF2", "starting_structure": "a measured one from the Crystallography Open Database", "before_relaxation": {"space_group": "C2/c", "cell": {"a": 17.093, "b": 4.877, "c": 5.558, "beta": 90.85}, "sites": [["Sn", "4e", 0, 0.2405, 0.25], ["Nb", "8f", 0.1699, 0.2419, 0.6723], ["O", "8f", 0.0731, 0.0799, 0.5987], ["O", "8f", 0.1426, 0.4581, 0.9308], ["O", "8f", 0.2192, 0.0632, 0.3527]]}}, "values": {"volume_Å3_per_atom": 13.1, "density_g_per_cm3": 5.64, "formation_energy_eV_per_atom": -2.542, "band_gap_eV": 1.86, "least_direct_gap_eV": 1.93, "magnetic_order": "none"}, "measured": ["Measured at an unlisted temperature: a = 17.093 Å, b = 4.877 Å, c = 5.558 Å and β = 90.85° (Ercit and Černý, The Canadian Mineralogist 26, 899, 1988; COD 9004194). The relaxed volume is 1.8% larger. In the measured cell, the relaxed fractional coordinates put every atom within 0.04 Å of its measured place."], "notes_on_the_results": {"notes": ["Relaxed SnNb₂O₆: space group C2/c, 18 atoms in the primitive cell, 13.10 Å³ per atom, 5.64 g/cm³", "Neighbours: Sn has 4 O (2 at 2.18 and 2 at 2.39 Å) [SnO₄, all to one side, with angles of 76, 79, 90 and 143°]. Nb has 6 O at 1.85 to 2.20 Å [NbO₆ octahedron, uneven bonds, angles 77 to 101°]. O1 has 1 Nb at 1.89 Å and 2 Sn at 2.18 and 2.39 Å. O2 has 2 Nb at 1.85 and 2.06 Å (151° apart). O3 has 3 Nb (1 at 1.96, 1 at 2.15 and 1 at 2.20 Å). The shortest Nb–Nb distance is 3.41 Å, Sn–Sn 3.62 Å and Sn–Nb 3.72 Å.", "Formation energy: −2.542 eV per atom, from grey Sn (space group Fd-3m), bcc Nb (space group Im-3m) and O₂ molecules.", "Magnetism: no moments survive from a start with parallel spins.", "Band gap (rev-vdW-DF2): 1.86 eV, indirect, from the zone-boundary point k = (1, 0, 0) to a point near k = (0.89, 0.26, −0.12). The least direct gap is 1.93 eV, at a point near k = (0.99, 0.2, 0.06). Here k is in the reciprocal axes of the conventional cell."]}, "run_times": {"this_calculation": ["VASP, rev-vdW-DF2 single point, 2 runs (18 atoms): 80 s (25 k-points, spin-polarised, light settings) and 1.9 min (100 k-points) on 32 vCPUs (Intel Xeon).", "The learned potential PET-OMat, finite-difference Hessian to precondition DFT's relaxation (18 atoms): 16 s on 4 vCPUs (Intel Xeon).", "VASP, rev-vdW-DF2 relaxation (18 atoms, 25 k-points, 5 steps): 4.3 min on 32 vCPUs (Intel Xeon).", "VASP, rev-vdW-DF2 single point with band energies (18 atoms, 36 k-points, bands at 147 k-points): 8.0 min on 32 vCPUs (AMD EPYC).", "Together these used 8.3 vCPU-hours."]}}